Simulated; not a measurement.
{"material": "amorphous SiO₂/largely crystalline HfO₂ with an oxide layer of B, at 3.6×10¹⁴ cations/cm²", "family": "thinner and thicker dipole layers between amorphous silica and largely crystalline hafnia", "design": {"dopant": "B", "codopant": null, "share": 50, "cations": 4}, "added_cations_1e14_per_cm2": {"B": 3.63}, "method": "Learned potentials made this structure. NEP89 quenched the two films, and PET-MAD relaxed them, and then, with every mass set to 25 u, melted the middle of the stack at 5000 K, held it at 3200 K for 4.5 ps, cooled it to 1400 K in 9 ps and then to 100 K, and relaxed it. r²SCAN at 500 eV (PAW, Γ point, dipole correction) then relaxed it for up to 12 steps, towards 0.12 eV/Å. Atoms tagged 0 stayed where the potentials put them, and those tagged 2 moved as one body. The undoped stacks' and crystalline oxides' values were calculated beforehand in the DFT code, with the same PAW files. A threshold shift is the vacuum step of a blank, which is the same stack with a layer of HfO₂, less this stack's. The blank's layer has as many cations as this one. What HSE06 adds to the blank is taken from a blank with eight. No cell was tested for whether bonds still join the silica to the hafnia.", "check_against_measurements": "At this dose the method failed its check. With La, Al and Y, mean shifts from the blank were 0.165 V off, where predicting no shift gives 0.166, though the three came out in the measured order. From the stack with no layer, which wasn't the check's zero, they were 0.05 V off. The measured values were interpolated or scaled from other doses, and the other elements and quantities are unchecked at this one. No measured shift was compared for B.", "limits": "There is no silicon channel, gate metal or fixed charge, and the layer was put at the interface by hand. The potentials have no explicit long-range electrostatics. PET-MAD's energies favour large dipoles more than r²SCAN's do, so it probably exaggerates differences between layers. The slab's free faces can set its gap. The melt's height is fixed by an assumed volume for each oxide, which the added thickness mostly repeats.", "note": "This is one small glass. Its step scatters from glass to glass by 0.6 to 1.2 V, depending on the layer, so only the mean of many is a prediction. A state's shares are as the DFT code divides it among the atoms, and another division would give other shares.", "zero_of_the_shifts": "The blank only adds HfO₂ to HfO₂, which should shift nothing, yet its vacuum step lies 0.21 ± 0.05 V from that of the stack with no layer, for an unknown cause. So the zero of these shifts is unsure by about that much, and those from the blank were mostly more negative than the measured ones. This layer's mean shift is negative from the blank and positive from the stack with no layer, so the calculation doesn't show which way it moves a threshold.", "threshold_shift_of_all_cells_V": {"mean": -0.098, "standard_error": 0.08, "cells": 127, "mean_from_the_stack_with_no_layer": 0.111}, "r2SCAN": {"vacuum_step_hafnia_less_silica_eV": -1.939, "slab_gap_eV": 3.915, "highest_filled_state_shares": {"O": 0.95, "Si": 0.0, "Hf": 0.04, "B": 0.02}, "lowest_empty_state_shares": {"O": 0.41, "Si": 0.0, "Hf": 0.59, "B": 0.01}, "threshold_shift_V": 0.054, "largest_force_left_eV_per_angstrom": 0.104, "dopants": {"B": {"effective_coordination_number": 2.81, "oxygen_bond_angstrom": 1.366, "share_of_its_oxygens_on_Si": 0.25, "share_of_its_oxygens_on_Hf": 0.83}}, "Si_O_Si_bridges": 41, "oxygens_on_one_Si": 14, "O_O_bonds": 0}, "structure_from_the_learned_potentials": {"cell_angstrom": [10.5, 10.5, 28.0], "elements": "O O Si O Si Si Si O O O O Si O O O O O O O Si O Si O Si O Si Si O O Si O Si O O O O O Si O O Si O Si Si O O Si O O O O Si Si O O O Si O Si O O O O O O O O Si O Si Si O Hf O O Hf O Hf O O Hf O Hf O O O O O Hf Hf O O Hf O O O O Hf O O Hf O O O O O O O Hf Hf O O O O Hf O Hf O Hf Hf O O Hf Hf Hf O O Hf O O Hf O Hf O O O O Hf O Hf O O O O O O O B B O B B O O", "tags": "0111000110110110100101010110110110111100010001011111101100011000100111012211111112222121122112112121121111221221212222211222112122222111221121211111111111", "positions_angstrom": [[1.367, 3.552, 9.106], [3.435, 4.119, 10.969], [6.95, 4.803, 9.625], [4.986, 7.843, 13.068], [2.68, 0.043, 7.311], [1.785, 3.06, 7.61], [7.221, 2.867, 5.995], [8.026, 0.772, 15.543], [6.454, 9.395, 11.605], [1.906, 1.447, 7.543], [7.505, 1.059, 10.702], [6.411, 8.554, 12.994], [5.672, 4.278, 8.698], [3.074, 0.374, 12.629], [6.529, 5.595, 11.029], [3.459, 10.0, 8.657], [3.522, 2.738, 13.264], [0.466, 3.497, 6.684], [2.461, 7.602, 8.636], [7.767, 3.43, 14.006], [6.526, 1.433, 5.593], [2.656, 9.414, 12.026], [8.234, 2.994, 7.347], [7.587, 9.99, 10.625], [9.153, 5.465, 6.617], [4.408, 3.681, 12.212], [7.585, 5.887, 12.276], [6.089, 9.77, 6.827], [9.016, 9.403, 11.092], [7.138, 2.475, 11.273], [8.081, 5.749, 8.935], [0.04, 8.927, 10.935], [1.01, 5.029, 11.037], [5.876, 3.805, 6.208], [10.345, 10.206, 16.663], [1.117, 9.802, 11.732], [7.523, 7.398, 12.823], [1.871, 3.752, 10.636], [10.291, 7.312, 7.93], [7.688, 7.738, 7.405], [4.943, 3.433, 7.518], [0.333, 2.578, 16.583], [8.811, 6.591, 7.738], [9.366, 3.856, 6.464], [3.839, 0.305, 6.163], [3.523, 8.73, 10.8], [5.399, 0.698, 6.56], [1.6, 2.382, 11.487], [0.268, 7.436, 11.533], [6.64, 9.471, 14.295], [1.484, 8.387, 15.843], [0.076, 5.888, 12.006], [6.74, 10.3, 15.695], [5.242, 8.067, 8.617], [7.7, 3.489, 10.163], [7.547, 4.983, 13.621], [3.756, 8.474, 9.189], [8.5, 3.417, 5.075], [6.584, 8.789, 7.995], [5.565, 2.761, 11.538], [0.45, 5.377, 13.511], [1.533, 9.385, 7.014], [3.312, 3.668, 7.308], [7.314, 9.8, 9.044], [7.934, 2.551, 12.662], [0.505, 9.265, 9.407], [5.182, 1.82, 7.75], [10.472, 9.05, 15.476], [6.502, 2.951, 14.861], [2.266, 1.776, 12.853], [1.046, 8.33, 8.193], [10.362, 10.031, 14.225], [8.404, 9.67, 21.391], [4.906, 0.606, 22.918], [1.156, 2.054, 14.045], [6.693, 4.94, 18.167], [2.695, 8.322, 13.228], [0.717, 4.004, 14.956], [5.343, 0.536, 16.07], [2.515, 1.673, 18.607], [9.851, 3.446, 18.491], [10.152, 5.538, 21.109], [1.4, 4.419, 21.395], [3.154, 0.282, 21.106], [3.152, 5.53, 21.1], [6.926, 9.319, 16.984], [10.154, 0.288, 21.098], [4.093, 2.809, 17.012], [3.141, 3.631, 18.695], [6.654, 7.006, 22.491], [1.402, 0.604, 22.919], [1.312, 9.534, 19.316], [0.884, 0.57, 18.2], [1.399, 3.046, 22.869], [2.679, 4.421, 15.411], [3.683, 6.848, 14.754], [4.899, 3.048, 22.873], [2.498, 6.286, 16.196], [3.152, 3.004, 20.913], [5.414, 6.801, 18.906], [6.716, 8.413, 18.682], [8.401, 5.858, 22.925], [2.996, 5.76, 18.075], [10.281, 7.306, 18.639], [8.468, 4.602, 19.42], [5.632, 5.078, 16.501], [10.152, 8.261, 20.912], [6.653, 8.259, 20.908], [3.654, 7.515, 19.007], [10.154, 7.008, 22.497], [4.903, 5.857, 22.914], [4.82, 9.349, 19.097], [10.154, 3.012, 20.911], [7.62, 6.805, 17.908], [3.154, 7.003, 22.488], [3.153, 8.256, 20.904], [10.155, 1.754, 22.493], [6.655, 0.287, 21.101], [6.654, 1.752, 22.496], [4.288, 0.911, 17.689], [9.26, 3.189, 14.642], [8.404, 0.605, 22.919], [1.403, 9.67, 21.39], [3.154, 1.753, 22.497], [9.882, 1.245, 15.224], [0.601, 5.603, 16.285], [8.403, 8.3, 22.864], [9.386, 6.481, 17.027], [4.902, 8.298, 22.862], [8.405, 3.046, 22.866], [4.903, 4.415, 21.394], [6.654, 5.534, 21.103], [8.404, 4.422, 21.396], [3.335, 8.127, 17.112], [4.961, 4.29, 19.327], [8.666, 8.995, 19.327], [1.405, 8.298, 22.863], [4.904, 9.669, 21.39], [8.726, 4.601, 17.03], [4.804, 3.904, 15.209], [1.405, 5.857, 22.92], [6.978, 2.883, 18.42], [6.648, 3.008, 20.915], [5.245, 1.587, 19.367], [9.774, 1.532, 18.74], [1.201, 4.11, 19.161], [9.44, 7.846, 15.589], [6.259, 2.478, 19.463], [2.485, 9.051, 16.566], [2.583, 10.358, 16.818], [3.8, 7.649, 13.688], [9.784, 8.183, 19.51], [4.887, 4.725, 13.322], [9.039, 5.583, 11.654]]}, "structure_after_r2SCAN": {"cell_angstrom": [10.5, 10.5, 28.0], "elements": "O O Si O Si Si Si O O O O Si O O O O O O O Si O Si O Si O Si Si O O Si O Si O O O O O Si O O Si O Si Si O O Si O O O O Si Si O O O Si O Si O O O O O O O O Si O Si Si O Hf O O Hf O Hf O O Hf O Hf O O O O O Hf Hf O O Hf O O O O Hf O O Hf O O O O O O O Hf Hf O O O O Hf O Hf O Hf Hf O O Hf Hf Hf O O Hf O O Hf O Hf O O O O Hf O Hf O O O O O O O B B O B B O O", "tags": "0111000110110110100101010110110110111100010001011111101100011000100111012211111112222121122112112121121111221221212222211222112122222111221121211111111111", "positions_angstrom": [[1.367, 3.552, 9.106], [3.465, 4.07, 10.91], [6.956, 4.797, 9.614], [5.013, 7.839, 13.016], [2.68, 0.043, 7.311], [1.785, 3.06, 7.61], [7.221, 2.867, 5.995], [8.015, 0.847, 15.418], [6.449, 9.433, 11.577], [1.906, 1.447, 7.543], [7.624, 1.063, 10.738], [6.422, 8.574, 12.948], [5.672, 4.278, 8.698], [3.074, 0.37, 12.649], [6.551, 5.595, 11.016], [3.459, 10.0, 8.657], [3.546, 2.747, 13.234], [0.466, 3.497, 6.684], [2.461, 7.602, 8.636], [7.774, 3.5, 13.996], [6.526, 1.433, 5.593], [2.664, 9.414, 12.024], [8.234, 2.994, 7.347], [7.613, 9.993, 10.615], [9.153, 5.465, 6.617], [4.429, 3.667, 12.168], [7.611, 5.919, 12.245], [6.089, 9.77, 6.827], [9.019, 9.351, 11.078], [7.179, 2.477, 11.266], [8.081, 5.749, 8.935], [0.054, 8.918, 10.928], [1.054, 5.003, 11.071], [5.876, 3.805, 6.208], [10.348, 10.28, 16.577], [1.123, 9.793, 11.736], [7.553, 7.44, 12.763], [1.891, 3.727, 10.624], [10.291, 7.312, 7.93], [7.688, 7.738, 7.405], [4.943, 3.433, 7.518], [0.337, 2.616, 16.547], [8.811, 6.591, 7.738], [9.366, 3.856, 6.464], [3.839, 0.305, 6.163], [3.525, 8.739, 10.796], [5.399, 0.698, 6.56], [1.619, 2.358, 11.471], [0.313, 7.425, 11.5], [6.628, 9.487, 14.252], [1.49, 8.483, 15.753], [0.104, 5.893, 11.99], [6.732, 10.379, 15.607], [5.242, 8.067, 8.617], [7.711, 3.484, 10.138], [7.547, 5.052, 13.611], [3.756, 8.474, 9.189], [8.5, 3.417, 5.075], [6.584, 8.789, 7.995], [5.6, 2.74, 11.53], [0.467, 5.44, 13.512], [1.533, 9.385, 7.014], [3.312, 3.668, 7.308], [7.314, 9.8, 9.044], [7.96, 2.618, 12.66], [0.505, 9.265, 9.407], [5.182, 1.82, 7.75], [10.469, 9.125, 15.393], [6.492, 3.032, 14.833], [2.285, 1.786, 12.849], [1.046, 8.33, 8.193], [10.341, 10.094, 14.137], [8.415, 9.809, 21.316], [4.917, 0.745, 22.843], [1.177, 2.1, 14.031], [6.708, 5.068, 18.102], [2.726, 8.316, 13.22], [0.734, 4.068, 14.949], [5.338, 0.617, 15.982], [2.551, 1.781, 18.522], [9.847, 3.535, 18.431], [10.162, 5.677, 21.035], [1.41, 4.558, 21.32], [3.165, 0.421, 21.032], [3.163, 5.669, 21.025], [6.945, 9.437, 16.919], [10.165, 0.426, 21.024], [4.137, 2.918, 16.944], [3.16, 3.737, 18.611], [6.665, 7.145, 22.417], [1.413, 0.743, 22.845], [1.327, 9.687, 19.238], [0.902, 0.7, 18.082], [1.41, 3.186, 22.794], [2.685, 4.512, 15.392], [3.757, 6.876, 14.758], [4.91, 3.187, 22.798], [2.483, 6.391, 16.155], [3.162, 3.143, 20.838], [5.417, 6.934, 18.849], [6.732, 8.533, 18.608], [8.412, 5.997, 22.851], [3.01, 5.88, 18.026], [10.298, 7.443, 18.564], [8.514, 4.76, 19.349], [5.667, 5.213, 16.437], [10.163, 8.4, 20.838], [6.664, 8.398, 20.834], [3.659, 7.646, 18.937], [10.164, 7.147, 22.422], [4.914, 5.996, 22.84], [4.826, 9.488, 19.016], [10.165, 3.15, 20.837], [7.634, 6.926, 17.852], [3.165, 7.142, 22.413], [3.164, 8.395, 20.829], [10.165, 1.894, 22.418], [6.666, 0.426, 21.026], [6.665, 1.892, 22.422], [4.312, 1.005, 17.613], [9.272, 3.272, 14.626], [8.415, 0.744, 22.844], [1.414, 9.809, 21.316], [3.164, 1.892, 22.422], [9.879, 1.31, 15.131], [0.603, 5.665, 16.27], [8.413, 8.439, 22.79], [9.39, 6.573, 16.976], [4.913, 8.437, 22.787], [8.416, 3.185, 22.792], [4.913, 4.554, 21.319], [6.665, 5.673, 21.028], [8.414, 4.561, 21.322], [3.317, 8.243, 17.051], [4.98, 4.402, 19.254], [8.671, 9.116, 19.258], [1.416, 8.437, 22.788], [4.915, 9.808, 21.316], [8.714, 4.699, 16.953], [4.822, 4.037, 15.163], [1.416, 5.996, 22.846], [7.031, 3.017, 18.372], [6.659, 3.147, 20.841], [5.267, 1.72, 19.285], [9.802, 1.618, 18.696], [1.211, 4.208, 19.073], [9.451, 7.911, 15.52], [6.278, 2.614, 19.391], [2.485, 9.164, 16.477], [2.592, 10.472, 16.703], [3.842, 7.649, 13.662], [9.795, 8.317, 19.436], [4.874, 4.765, 13.241], [9.067, 5.587, 11.64]]}, "run_times": ["melt and quench of 2 cells with the learned potential PET-MAD, 64 runs (154 atoms): 2,157 to 5,452 s each on 4 vCPUs (AMD EPYC, Intel Xeon).", "r²SCAN relaxation, 128 runs (154 atoms): 102 to 802 s each on 16 vCPUs (AMD EPYC, Intel Xeon).", "HSE06 single point, 4 runs (154 atoms): 323 to 417 s each on 16 vCPUs (AMD EPYC)."]}